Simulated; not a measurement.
{"series": "Exchange of I in MI3 with H2, in the gas", "what_changes": "the central atom, M", "about": "These values are gathered from the members' own records, and the series may have further members that aren't given here. A pair of members is compared in the methods that have both. The methods disagree on it if two put it in opposite orders, each by more than any stated margin, and it's otherwise too close to tell if one is within that margin. Signs are counted likewise. A percentage is null where the mean size is within the margin. Agreement between methods doesn't show that they're right.", "quantities": [{"quantity": "the reaction's enthalpy at 298 K, in kJ/mol", "methods_and_checks": ["Single points, in Gaussian bases, on PBE0-D3(BJ) structures, with shared vibrational and spin–orbit terms. CCSD(T) is in a triple-zeta basis, with MP2's correction to quadruple zeta. A member may never have been made. The check that follows covers only the members that are marked as within it. On 30 measured exchange enthalpies (nearly all the mean, per ligand, of replacing all of a centre's halides, methyls or hydrides with HF or water), ωB97M-V is off by a mean of 5 kJ/mol (11%), and passes the marks that were set beforehand."], "members": [{"member": "MoI3", "ωB97M-V": 143.8, "PBE0-D3(BJ)": 153.2, "r²SCAN-D4": 155.8, "ωB97M(2)": 163.6, "CCSD(T)": 157.9}, {"member": "RuI3", "note": "The DFT code warned of RuI3 in CCSD(T) (reference not lowest), so that method's value is less sure.", "ωB97M-V": 49.3, "PBE0-D3(BJ)": 63.0, "r²SCAN-D4": 80.9, "ωB97M(2)": 73.8, "CCSD(T)": 64.2}, {"member": "RhI3", "note": "The methods disagree on the spin of RhHI2: the triplet is lower in r²SCAN-D4. Every value is for the singlet.", "ωB97M-V": 38.6, "PBE0-D3(BJ)": 51.3, "r²SCAN-D4": 63.4, "ωB97M(2)": 63.5, "CCSD(T)": 49.0}, {"member": "IrI3", "note": "The methods disagree on the spin of IrI3: the singlet is lower in ωB97M(2). Every value is for the triplet. The DFT code warned of IrI3 in CCSD(T) (reference not lowest), so that method's value is less sure. The DFT code warned of IrHI2 in CCSD(T) (reference not lowest), so that method's value is less sure.", "ωB97M-V": 16.5, "PBE0-D3(BJ)": 27.3, "r²SCAN-D4": 33.7, "ωB97M(2)": 34.5, "CCSD(T)": 25.3}], "agreement": {"margin": 4.0, "all methods": {"on_each_member's_sign": {"agree": 4, "disagree": 0}, "on_each_pair's_order": {"agree": 6, "disagree": 0}}, "PBE0-D3(BJ) against ωB97M-V": {"on_each_member's_sign": {"agree": 4, "disagree": 0}, "on_each_pair's_order": {"agree": 6, "disagree": 0}, "mean_difference": 11.6, "mean_absolute_difference_as_percent_of_the_mean_size": 18.8, "mean_absolute_difference_in_changes_between_members_as_percent_of_their_mean_size": 3.8}, "r²SCAN-D4 against ωB97M-V": {"on_each_member's_sign": {"agree": 4, "disagree": 0}, "on_each_pair's_order": {"agree": 6, "disagree": 0}, "mean_difference": 21.4, "mean_absolute_difference_as_percent_of_the_mean_size": 34.5, "mean_absolute_difference_in_changes_between_members_as_percent_of_their_mean_size": 16.9}, "ωB97M(2) against ωB97M-V": {"on_each_member's_sign": {"agree": 4, "disagree": 0}, "on_each_pair's_order": {"agree": 6, "disagree": 0}, "mean_difference": 21.8, "mean_absolute_difference_as_percent_of_the_mean_size": 35.1, "mean_absolute_difference_in_changes_between_members_as_percent_of_their_mean_size": 6.5}, "CCSD(T) against ωB97M-V": {"on_each_member's_sign": {"agree": 4, "disagree": 0}, "on_each_pair's_order": {"agree": 6, "disagree": 0}, "mean_difference": 12.1, "mean_absolute_difference_as_percent_of_the_mean_size": 19.4, "mean_absolute_difference_in_changes_between_members_as_percent_of_their_mean_size": 5.6}}}]}